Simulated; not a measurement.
{"material": "amorphous Hf₀.₉Nd₀.₁O₁.₉₅ on GaN", "family": "amorphous insulators on GaN and silicon carbide", "design": {"channel": "GaN", "host": "Hf", "guest": "Nd", "share": 0.1, "nitrogen": 0}, "what": "one cell of amorphous Hf₀.₉Nd₀.₁O₁.₉₅", "formula": "Hf32Nd4O70", "method": "Quenched from the melt with the learned potential PET-MAD, which also gave the vibrations, and relaxed with its cell in r²SCAN (our DFT code). The gap with vibrations is from one snapshot, so its difference from the gap at rest is noisy. A gap is at Γ. It passes over one filled level for every 20 anions, and up to as many empty ones that are spread over fewer than ten atoms. The optical permittivity is from r²SCAN in VASP.", "check_against_measurements": {"summary": "Barriers for holes were compared with 18 photoemission values from three groups, mostly of simple oxides on GaN. A change of insulator within one group's values was 0.63 eV off, against 1.03 eV for predicting no change, but among the metal oxides alone it was hardly better than predicting no change. Barriers for electrons failed the same check (1.6 eV off, no better than no change), and oxynitrides, the interface's own dipole and the other properties are unchecked.", "properties": {"barrier for holes": {"bar": "missed, with an error in a change of 0.63 eV, where 0.5 was allowed and predicting no change gives 1.03", "least_change_taken_as_resolved": "0.65 eV"}}, "failed": {"barrier for electrons": "an error in a change of 1.63 eV, against a bar of 0.50 and 1.60 for predicting no change"}}, "known_limit": "Against 12 measured cases on GaN and SiC, ten of this method's conduction edges were within about 0.8 eV, as often high as low. MgO's was about 3 eV too low, and that of an oxide of Al and Ti 1.5 eV too high. So a change in the barrier for electrons between insulators was no better than predicting none. Where our DFT code holds a lanthanide's 4f shell in the core, it uses pslibrary's PAW files with an added f projector. That projector was set by agreement with VASP, so a repeat in VASP isn't wholly independent.", "caveats": ["The learned potential treated Nd as La. DFT has Nd with its 4f shell in the core, so the edges leave out any 4f levels.", "By our own rule, a cell is partly crystallised if its cations' strongest Bragg peak is over half a perfect crystal's. Glassy ones have 0.15 to 0.4 of it, and some lie between.", "The hybrid's gaps of these glasses can miss those of real films by about 2 eV either way. Silica's is 9.9 eV against a measured 8.9 (Afanas'ev and Stesmans, 2000), and MgO's barriers on GaN are 2.3 eV for holes and 0.1 for electrons, against a measured 1.2 and 2.8 (Supardan and colleagues, 2019)."], "quench_ps": 13.8, "partly_crystallised": false, "density_g_cm3": 8.717, "optical_permittivity_zz": 4.122, "gap_ev": {"r2scan": 4.575, "hse06": 5.652, "dielectric_dependent_pbe0": 6.335, "dielectric_dependent_pbe0_with_vibrations": 6.055}, "cations": {"Hf": {"anions_around": 6.406, "median_bond_angstrom": 2.105}, "Nd": {"anions_around": 7.25, "median_bond_angstrom": 2.412}}, "largest_force_left_ev_angstrom": 0.028, "structure_from_learned_potential": {"lattice_angstrom": [[11.253, 0.0, 0.0], [0.0, 11.253, 0.0], [0.0, 0.0, 11.253]], "sites_fractional": [["Hf", 0.6641, 0.41, 0.5688], ["O", 0.5253, 0.9132, 0.1624], ["O", 0.3507, 0.621, 0.1995], ["Hf", 0.6646, 0.268, 0.9833], ["O", 0.0149, 0.9518, 0.4874], ["O", 0.2527, 0.3219, 0.0815], ["O", 0.0129, 0.5285, 0.6838], ["Nd", 0.8609, 0.8327, 0.9371], ["O", 0.1963, 0.8557, 0.5833], ["O", 0.9151, 0.501, 0.2242], ["O", 0.6642, 0.2358, 0.6554], ["O", 0.9019, 0.2518, 0.3214], ["O", 0.8949, 0.9986, 0.7656], ["O", 0.6497, 0.8135, 0.4888], ["Hf", 0.0751, 0.3604, 0.6151], ["Hf", 0.2607, 0.9456, 0.8896], ["Nd", 0.2203, 0.2327, 0.362], ["O", 0.3853, 0.4916, 0.7783], ["Hf", 0.6994, 0.8907, 0.2596], ["Hf", 0.334, 0.4667, 0.5802], ["O", 0.6663, 0.2898, 0.4212], ["Hf", 0.393, 0.6696, 0.775], ["Hf", 0.8937, 0.1535, 0.1665], ["O", 0.1506, 0.8336, 0.022], ["O", 0.9574, 0.0197, 0.0505], ["O", 0.3935, 0.8573, 0.4181], ["O", 0.2577, 0.0338, 0.4465], ["Hf", 0.9776, 0.6838, 0.277], ["O", 0.1491, 0.4918, 0.5084], ["O", 0.6865, 0.4969, 0.2017], ["O", 0.8208, 0.6303, 0.8815], ["O", 0.6532, 0.6306, 0.0245], ["Hf", 0.4208, 0.9809, 0.2865], ["Hf", 0.1014, 0.6596, 0.5859], ["O", 0.575, 0.6793, 0.7801], ["Nd", 0.4514, 0.2191, 0.7252], ["O", 0.4039, 0.9967, 0.9821], ["O", 0.4781, 0.4178, 0.0994], ["O", 0.7661, 0.4223, 0.9541], ["Hf", 0.5044, 0.7131, 0.4418], ["Hf", 0.0311, 0.9259, 0.6678], ["O", 0.0455, 0.2208, 0.5119], ["Hf", 0.2441, 0.5446, 0.3324], ["Hf", 0.253, 0.6774, 0.0529], ["Hf", 0.7384, 0.0929, 0.7513], ["Nd", 0.02, 0.1616, 0.8957], ["O", 0.0257, 0.765, 0.7178], ["Hf", 0.6332, 0.1222, 0.4923], ["O", 0.1263, 0.0105, 0.79], ["O", 0.2976, 0.7719, 0.879], ["Hf", 0.9074, 0.4811, 0.8187], ["Hf", 0.5825, 0.9919, 0.9986], ["Hf", 0.6461, 0.5395, 0.8636], ["O", 0.492, 0.3866, 0.5953], ["Hf", 0.8212, 0.5561, 0.0753], ["O", 0.7972, 0.4813, 0.4569], ["O", 0.0589, 0.0908, 0.2684], ["O", 0.7916, 0.7482, 0.65], ["O", 0.594, 0.0116, 0.3553], ["O", 0.0058, 0.2668, 0.081], ["O", 0.3543, 0.0099, 0.7461], ["O", 0.6762, 0.9105, 0.8497], ["O", 0.3731, 0.5989, 0.4559], ["O", 0.5961, 0.1284, 0.8624], ["O", 0.5451, 0.1557, 0.0724], ["O", 0.3608, 0.1392, 0.2357], ["O", 0.038, 0.8503, 0.2654], ["O", 0.1394, 0.4082, 0.2766], ["O", 0.3574, 0.2535, 0.8995], ["Hf", 0.0988, 0.4231, 0.1049], ["O", 0.8963, 0.714, 0.1081], ["O", 0.4247, 0.6146, 0.9782], ["O", 0.7528, 0.2627, 0.147], ["O", 0.9584, 0.6649, 0.4648], ["O", 0.7315, 0.9262, 0.086], ["O", 0.3283, 0.394, 0.4078], ["O", 0.1628, 0.6994, 0.3988], ["O", 0.2405, 0.3233, 0.6509], ["O", 0.4568, 0.1092, 0.5345], ["O", 0.2121, 0.522, 0.982], ["O", 0.8233, 0.0256, 0.2919], ["O", 0.8046, 0.1795, 0.9076], ["O", 0.5568, 0.3818, 0.883], ["O", 0.614, 0.5876, 0.5264], ["Hf", 0.5301, 0.5822, 0.1458], ["Hf", 0.7786, 0.6743, 0.4899], ["O", 0.2579, 0.9132, 0.2349], ["O", 0.6245, 0.0004, 0.6428], ["O", 0.1251, 0.6143, 0.1762], ["O", 0.8063, 0.7542, 0.3229], ["Hf", 0.1063, 0.9633, 0.1401], ["O", 0.1987, 0.0741, 0.0183], ["Hf", 0.6375, 0.8248, 0.6806], ["Hf", 0.3544, 0.1695, 0.058], ["Hf", 0.7815, 0.3842, 0.3043], ["Hf", 0.1669, 0.8832, 0.3979], ["O", 0.2643, 0.6277, 0.6564], ["O", 0.5688, 0.7087, 0.2787], ["O", 0.4535, 0.7968, 0.6363], ["O", 0.9783, 0.493, 0.9835], ["Hf", 0.9351, 0.102, 0.4257], ["O", 0.9794, 0.3171, 0.7633], ["O", 0.7454, 0.4709, 0.7216], ["Hf", 0.3618, 0.9551, 0.5792], ["Hf", 0.3716, 0.4273, 0.957], ["O", 0.8078, 0.0962, 0.5457]]}, "structure_after_r2scan": {"lattice_angstrom": [[11.486, -0.132, 0.09], [-0.132, 10.99, -0.016], [0.09, -0.016, 11.184]], "sites_fractional": [["Hf", 0.6631, 0.4115, 0.569], ["O", 0.516, 0.9061, 0.16], ["O", 0.3522, 0.6184, 0.2005], ["Hf", 0.6607, 0.2693, 0.9841], ["O", 0.0159, 0.9531, 0.4906], ["O", 0.2479, 0.3233, 0.0742], ["O", 0.0186, 0.5236, 0.6845], ["Nd", 0.8498, 0.8407, 0.9425], ["O", 0.194, 0.8561, 0.5847], ["O", 0.9109, 0.4991, 0.2219], ["O", 0.6662, 0.24, 0.6575], ["O", 0.8945, 0.2486, 0.3188], ["O", 0.897, 0.001, 0.7731], ["O", 0.655, 0.8227, 0.4822], ["Hf", 0.0808, 0.3541, 0.6196], ["Hf", 0.2579, 0.9489, 0.8887], ["Nd", 0.2128, 0.2279, 0.3586], ["O", 0.385, 0.4897, 0.7773], ["Hf", 0.6914, 0.8831, 0.2634], ["Hf", 0.3353, 0.4608, 0.5793], ["O", 0.6643, 0.2884, 0.4223], ["Hf", 0.3943, 0.671, 0.7735], ["Hf", 0.8839, 0.1488, 0.1634], ["O", 0.1549, 0.8347, 0.0216], ["O", 0.9565, 0.0094, 0.0507], ["O", 0.3995, 0.8588, 0.4169], ["O", 0.2618, 0.0361, 0.4467], ["Hf", 0.9752, 0.6802, 0.2745], ["O", 0.1528, 0.4879, 0.5095], ["O", 0.6831, 0.4938, 0.1987], ["O", 0.8251, 0.6335, 0.8821], ["O", 0.6548, 0.6318, 0.0229], ["Hf", 0.4189, 0.9841, 0.2847], ["Hf", 0.1076, 0.659, 0.5867], ["O", 0.5731, 0.6824, 0.7833], ["Nd", 0.4619, 0.2179, 0.726], ["O", 0.3996, 0.9975, 0.9827], ["O", 0.4752, 0.4115, 0.0969], ["O", 0.7679, 0.421, 0.9508], ["Hf", 0.5074, 0.7145, 0.4452], ["Hf", 0.0277, 0.9245, 0.6709], ["O", 0.0464, 0.2215, 0.5058], ["Hf", 0.2453, 0.5419, 0.3334], ["Hf", 0.2563, 0.6813, 0.0552], ["Hf", 0.7411, 0.0948, 0.7536], ["Nd", 0.0141, 0.1533, 0.8977], ["O", 0.0276, 0.7612, 0.7212], ["Hf", 0.6354, 0.1168, 0.4926], ["O", 0.1251, 0.0118, 0.79], ["O", 0.3017, 0.7738, 0.878], ["Hf", 0.9104, 0.4796, 0.8186], ["Hf", 0.5756, 0.9897, 0.0003], ["Hf", 0.6549, 0.5443, 0.8578], ["O", 0.4929, 0.3872, 0.5947], ["Hf", 0.8203, 0.5566, 0.0733], ["O", 0.7904, 0.4869, 0.4528], ["O", 0.0581, 0.0917, 0.2699], ["O", 0.7946, 0.7631, 0.649], ["O", 0.5919, 0.0157, 0.3475], ["O", 0.0017, 0.2625, 0.0796], ["O", 0.3536, 0.015, 0.7452], ["O", 0.6765, 0.9126, 0.8497], ["O", 0.3787, 0.596, 0.4541], ["O", 0.596, 0.1315, 0.8627], ["O", 0.5431, 0.1536, 0.0763], ["O", 0.3563, 0.1444, 0.2358], ["O", 0.0402, 0.8485, 0.2677], ["O", 0.1372, 0.4052, 0.2742], ["O", 0.3656, 0.2534, 0.8983], ["Hf", 0.098, 0.4231, 0.102], ["O", 0.8965, 0.7177, 0.1077], ["O", 0.4256, 0.6187, 0.9818], ["O", 0.7489, 0.2595, 0.1471], ["O", 0.9613, 0.6675, 0.4654], ["O", 0.7238, 0.9302, 0.0893], ["O", 0.3255, 0.3881, 0.4067], ["O", 0.17, 0.6988, 0.4027], ["O", 0.2414, 0.3156, 0.6535], ["O", 0.4633, 0.107, 0.5364], ["O", 0.213, 0.526, 0.9787], ["O", 0.8225, 0.0185, 0.2955], ["O", 0.8013, 0.1732, 0.9162], ["O", 0.5616, 0.3874, 0.8799], ["O", 0.6172, 0.5977, 0.5364], ["Hf", 0.5295, 0.5799, 0.1432], ["Hf", 0.7839, 0.6795, 0.4895], ["O", 0.2557, 0.9149, 0.2357], ["O", 0.6245, 0.0032, 0.6476], ["O", 0.126, 0.6156, 0.1767], ["O", 0.8072, 0.7501, 0.3213], ["Hf", 0.1057, 0.9647, 0.14], ["O", 0.1964, 0.0787, 0.0167], ["Hf", 0.6387, 0.8252, 0.679], ["Hf", 0.3542, 0.1725, 0.0579], ["Hf", 0.7768, 0.3824, 0.3018], ["Hf", 0.1643, 0.8842, 0.3983], ["O", 0.2669, 0.6266, 0.6558], ["O", 0.5737, 0.7096, 0.2791], ["O", 0.4561, 0.7968, 0.6324], ["O", 0.9781, 0.494, 0.9829], ["Hf", 0.9322, 0.0993, 0.4249], ["O", 0.9791, 0.3098, 0.7669], ["O", 0.7535, 0.4756, 0.7164], ["Hf", 0.3596, 0.955, 0.5785], ["Hf", 0.3693, 0.4303, 0.9549], ["O", 0.8079, 0.0963, 0.5499]]}, "run_times": ["r²SCAN and HSE06 on the channel's crystal in our DFT code (4 atoms): 11 s on 16 vCPUs (Intel Xeon).", "melt, quench and vibrations of the glass with PET-MAD, 6 runs (106 atoms): 1,720 to 1,969 s each on 4 vCPUs (AMD EPYC).", "r²SCAN relaxation of the glass in our DFT code, 6 runs (106 atoms): 198 to 349 s each on 16 vCPUs (AMD EPYC, Intel Xeon).", "levels of the glass in our DFT code, once with HSE06 and twice with dielectric-dependent PBE0, 6 runs (106 atoms): 651 to 879 s each on 16 vCPUs (AMD EPYC, Intel Xeon).", "melt and quench of the insulator on the channel with PET-MAD, 10 runs (283 atoms): 747 to 3,498 s each on 16 vCPUs (AMD EPYC, Intel Xeon).", "r²SCAN relaxation of the stack in our DFT code, 10 runs (373 atoms): 627 to 1,147 s each on 16 vCPUs (Intel Xeon)."]}